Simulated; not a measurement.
{"formula": "CsGa3(SeO3)2F6", "space_group": "P6_3mc", "property": "phonon spectrum", "method": {"name": "harmonic phonons by finite displacements in r²SCAN", "program": "The DFT code for the forces and phonopy 4.13 for the interpolation, with our own scripts for the force constants and sums", "known_error": "In our tests of r²SCAN on insulators without moments, the highest optical frequency at Γ, without any longitudinal shift, was typically 1.3% from the measured one (91 crystals) and the entropy at 298 K 1.2% (62), with nine in ten within about 6 and 4%, but one soft polar mode was 30% too low."}, "notes": ["The force constants are from frozen waves at 4 distinct wavevectors, on a superlattice that is at least 14 Å across.", "The LO–TO splitting is from Born charges and ε∞ found by perturbation theory with r²SCAN.", "The optical frequencies at Γ are without the shift of the longitudinal modes.", "The sums over the modes are given whether or not the crystal survives to each temperature, and leave out anharmonicity and thermal expansion.", "An instability between the calculated wavevectors could be missed, as could a weak one to a uniform strain.", "The Debye temperature is that of a Debye spectrum with the same mean frequency, and can lie far from the usual one, which rests on the sound waves.", "The dispersion's lines are in the reciprocal axes of the conventional cell, and run from Γ up to the wave that doubles the primitive cell. A point with * is interpolated, which is least sure for the lowest branches, and can make a real mode imaginary. At ζ = 0 the longitudinal modes have their shift for that direction. Only the lowest and the highest modes are listed, and … stands for the rest.", "The remaining notes are on the crystal's structure and ground state.", "The gap in r²SCAN is typically 20 to 30% too narrow, by our tests."], "values": {"has_imaginary_modes": false, "highest_frequency_cm-1": 898, "optical_frequencies_at_gamma_cm-1": [41, 41, 50, 50, 53, 55, 58, 58, 58, 72, 94, 111, 111, 116, 116, 124, 124, 135, 135, 146, 146, 148, 148, 153, 156, 156, 156, 156, 174, 178, 186, 201, 201, 202, 202, 210, 210, 212, 212, 222, 226, 231, 232, 240, 244, 251, 251, 251, 251, 261, 266, 322, 324, 327, 327, 337, 337, 353, 353, 353, 353, 357, 360, 372, 372, 373, 374, 374, 387, 387, 389, 389, 389, 389, 407, 447, 447, 453, 453, 478, 478, 480, 480, 487, 487, 487, 487, 495, 495, 508, 514, 514, 538, 757, 757, 766, 766, 788, 788, 797, 797, 860, 871, 872, 886], "highest_longitudinal_frequency_at_gamma_cm-1": 898, "frequencies_at_zone_boundary_cm-1": {"A": [26, 26, 26, 26, 37, 37, 56, 56, 56, 56, 60, 60, 82, 82, 114, 114, 114, 114, 130, 130, 130, 130, 147, 147, 147, 147, 156, 156, 156, 156, 163, 163, 183, 183, 202, 202, 202, 202, 211, 211, 211, 211, 229, 229, 232, 232, 243, 243, 251, 251, 251, 251, 264, 264, 323, 323, 332, 332, 332, 332, 353, 353, 353, 353, 358, 358, 373, 373, 373, 373, 387, 387, 389, 389, 389, 389, 407, 407, 450, 450, 450, 450, 479, 479, 479, 479, 487, 487, 487, 487, 495, 495, 513, 513, 538, 538, 761, 761, 761, 761, 793, 793, 793, 793, 865, 865, 893, 893], "L": [44, 44, 46, 46, 54, 54, 54, 54, 59, 59, 65, 65, 82, 82, 115, 115, 124, 124, 140, 140, 140, 140, 143, 143, 146, 146, 156, 156, 161, 161, 166, 166, 186, 186, 197, 197, 200, 200, 204, 204, 208, 208, 215, 215, 234, 234, 258, 258, 268, 268, 286, 286, 303, 303, 306, 306, 317, 317, 322, 322, 333, 333, 334, 334, 355, 355, 360, 360, 371, 371, 384, 384, 388, 388, 417, 417, 429, 429, 434, 434, 439, 439, 464, 464, 488, 488, 495, 495, 503, 503, 511, 511, 516, 516, 520, 520, 760, 760, 785, 785, 796, 796, 804, 804, 867, 867, 876, 876], "M": [44, 45, 45, 45, 52, 53, 54, 55, 56, 61, 64, 70, 79, 83, 116, 116, 124, 125, 137, 140, 140, 141, 143, 145, 146, 146, 154, 158, 160, 161, 166, 166, 185, 186, 195, 198, 198, 201, 203, 204, 208, 209, 215, 216, 234, 234, 257, 258, 267, 267, 284, 285, 305, 306, 307, 308, 310, 322, 322, 323, 332, 332, 334, 338, 352, 356, 357, 360, 370, 374, 383, 384, 384, 391, 416, 418, 426, 431, 433, 435, 438, 442, 463, 466, 488, 488, 494, 496, 499, 504, 510, 511, 513, 516, 516, 526, 756, 767, 774, 789, 790, 801, 806, 815, 865, 867, 870, 880]}, "dispersion_cm-1": {"(ζ, 0, 0)": {"ζ = 0": [0, 0, 0, 41, 41, 50, 50, 53, 55, 58, 58, 63, 72, 94, 111, 112, 116, 116, 124, 124, 135, 135, "…", 823, 860, 871, 872, 886], "ζ = 1/4*": [25, 33, 46, 50, 50, 50, 51, 54, 59, 60, 74, 77, 81, 89, 102, "…", 820, 862, 870, 871, 883], "ζ = 1/2": [44, 45, 45, 45, 52, 53, 54, 55, 56, 61, 64, 70, 79, 83, 116, "…", 815, 865, 867, 870, 880]}, "(ζ, ζ, 0)": {"ζ = 0": [0, 0, 0, 41, 41, 50, 50, 53, 55, 58, 58, 63, 72, 94, 111, 112, 116, 116, 124, 124, 135, 135, "…", 823, 860, 871, 872, 886], "ζ = 1/3*": [46, 46, 51, 51, 51, 52, 61, 62, 62, 69, 69, 70, 89, 92, 95, 95, 133, 133, 140, 140, 140, 140, 143, "…", 802, 810, 810, 867, 867, 869, 880], "ζ = 1/2": [44, 45, 45, 45, 52, 53, 54, 55, 56, 61, 64, 70, 79, 83, 116, "…", 815, 865, 867, 870, 880]}, "(0, 0, ζ)": {"ζ = 0": [0, 0, 0, 41, 41, 50, 50, 55, 58, 58, 58, 61, 72, 94, 111, 111, 116, 116, 124, 124, 135, 135, 146, 146, 148, 148, "…", 797, 797, 860, 872, 886, 898], "ζ = 1/4*": [13, 13, 20, 36, 36, 50, 53, 53, 57, 57, 60, 61, 75, 90, 112, 112, 115, 115, 126, 126, 133, 133, 146, 146, "…", 796, 796, 861, 869, 888, 897], "ζ = 1/2": [26, 26, 26, 26, 37, 37, 56, 56, 56, 56, 60, 60, 82, 82, 113, 113, 113, 113, 130, 130, 130, 130, 147, 147, 147, 147, 156, 156, 156, 156, 163, 163, 183, 183, 202, 202, 202, 202, 211, 211, 211, 211, 229, 229, 232, 232, "…", 538, 538, 761, 761, 761, 761, 793, 793, 793, 793, 865, 865, 893, 893]}}, "density_of_states": {"bin_width_cm-1": 50, "percent_of_modes": [4, 10, 11, 9, 10, 6, 9, 11, 7, 7, 6, 0, 0, 0, 0, 6, 2, 4]}, "mean_frequency_cm-1": 330, "mean_frequency_by_element_cm-1": {"Cs": 53, "Ga": 246, "Se": 273, "O": 459, "F": 307}, "debye_temperature_of_the_mean_frequency_K": 633, "widest_gap_cm-1": 218, "branch_groups": [{"branches": 96, "range_cm-1": [0, 538], "kinetic_energy_percent": {"F": 37, "O": 27, "Ga": 19, "Se": 11}}, {"branches": 8, "range_cm-1": [756, 823], "kinetic_energy_percent": {"O": 81, "Se": 13}}, {"branches": 4, "range_cm-1": [860, 898], "kinetic_energy_percent": {"O": 90}}], "zero_point_energy_meV_per_atom": 61.3, "vibrational_free_energy_meV_per_atom": {"50 K": 61, "100 K": 58, "200 K": 46, "298 K": 26, "600 K": -72, "1000 K": -258}, "vibrational_entropy_J_per_K_mol_atoms": {"50 K": 2.5, "100 K": 7.1, "200 K": 15.9, "298 K": 23.1, "600 K": 38.3, "1000 K": 50.5}, "isochoric_heat_capacity_J_per_K_mol_atoms": {"50 K": 4.2, "100 K": 9.3, "200 K": 16.2, "298 K": 19.7, "600 K": 23.3, "1000 K": 24.3}, "isochoric_specific_heat_at_298_K_J_per_g_K": 0.499, "mean_on_site_force_constant_N_per_m": {"Cs": 25, "Ga": 324, "Se": 580, "O": 260, "F": 129}, "rms_displacement_along_one_axis_at_298_K_Å": {"Cs": 0.15, "Ga": 0.088, "Se": 0.092, "O": 0.114, "F": 0.116}, "rms_displacement_along_one_axis_at_0_K_Å": {"Cs": 0.05, "Ga": 0.039, "Se": 0.039, "O": 0.062, "F": 0.063}, "rms_displacement_by_axis_at_298_K_Å": {"Cs": {"c": 0.161, "perpendicular to c": 0.144}, "Ga": {"c": 0.102, "perpendicular to c": 0.08}, "Se": {"c": 0.088, "perpendicular to c": 0.094}, "O": {"c": 0.105, "perpendicular to c": 0.119}, "F": {"c": 0.135, "perpendicular to c": 0.105}}}, "structure": {"cell": {"a": 7.209, "c": 11.925}, "sites": [["Cs", "2b", "1/3", "2/3", 0.0001], ["Ga", "6c", 0.1663, 0.8337, 0.3061], ["Se", "2a", 0, 0, 0.094], ["Se", "2b", "1/3", "2/3", 0.5197], ["O", "6c", 0.1239, 0.8761, 0.1544], ["O", "6c", 0.2094, 0.7906, 0.4602], ["F", "6c", 0.1269, 0.8731, 0.8456], ["F", "6c", 0.4598, 0.5402, 0.2705]], "relaxed_in": "r²SCAN", "starting_structure": "a measured one from the Crystallography Open Database"}, "ground_state": {"method": "r²SCAN", "program": "dft", "energy_above_hull_meV_per_atom": 0, "magnetic_order": "none"}, "notes_on_the_results": {"notes": ["The zone's boundary is listed only where a wave doubles the cell. The softest mode there has 31% of its kinetic energy on Ga, 21% on Se, 18% on Cs, 17% on F and 13% on O, and moves the atoms mostly perpendicular to c."]}, "run_times": {"this_property": ["r²SCAN single point (36 atoms, 24 k-points): 38 s on 4 vCPUs (AMD EPYC).", "r²SCAN single point, 101 runs: from 10 s (36 atoms, 24 k-points) to 85 s (72 atoms, 12 k-points) on 16 vCPUs, summing to 44 min.", "r²SCAN DFPT permittivity and Born charges with their ground state (36 atoms, 32 k-points, further k-points of its own for the field's response): 24 s on 16 vCPUs (AMD EPYC).", "phonopy, phonon spectrum and thermal properties from given force constants (36 atoms): 7 s on 4 vCPUs (AMD EPYC).", "phonopy, phonon density of states from given force constants (36 atoms): 3 s on 4 vCPUs (AMD EPYC).", "phonopy, phonon dispersion from given force constants (36 atoms): 2 s on 4 vCPUs (AMD EPYC).", "Together these used 12 vCPU-hours."]}}